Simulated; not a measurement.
{"material": "amorphous SiO₂/largely crystalline HfO₂ with an oxide layer of 75% Ce and 25% Sr", "family": "dipole layers between amorphous silica and largely crystalline hafnia", "design": {"dopant": "Sr", "codopant": "Ce", "share": 75}, "added_cations_1e14_per_cm2": {"Ce": 5.44, "Sr": 1.81}, "method": "Learned potentials made this structure. NEP89 quenched the two films, and PET-MAD relaxed them, and then, with every mass set to 25 u, melted the middle of the stack at 5000 K, held it at 3200 K for 4.5 ps, cooled it to 1400 K in 9 ps and then to 100 K, and relaxed it. r²SCAN at 500 eV (PAW, Γ point, dipole correction) then relaxed it for up to 12 steps, towards 0.12 eV/Å. Atoms tagged 0 stayed where the potentials put them, and those tagged 2 moved as one body. The undoped stacks' and crystalline oxides' values were calculated beforehand in the DFT code, with the same PAW files. A threshold shift is the vacuum step of a blank, which is the same stack with a layer of HfO₂, less this stack's.", "check_against_measurements": "This method missed its check: for six elements, differences between mean shifts were 0.32 V off, where 0.25 was allowed and predicting no change gives 0.44. That supports a large change's direction, and not its size. The other quantities are unchecked. No measured shift was compared for Ce. Measured with Sr alone, in other stacks: the most negative of five caps of unknown dose (Kirsch et al., Applied Physics Letters, 2008), whose shifts were 0.25 to 0.6 V in size (Sivasubramani et al., VLSI Symposium 2007).", "limits": "There is no silicon channel, gate metal or fixed charge, and the layer was put at the interface by hand. The potentials have no explicit long-range electrostatics. PET-MAD's energies favour large dipoles more than r²SCAN's do, so it probably exaggerates differences between layers. The slab's free faces can set its gap. The melt's height is fixed by an assumed volume for each oxide, which the added thickness mostly repeats.", "note": "This is one small glass. Its step scatters from glass to glass by 0.6 to 1.2 V, depending on the layer, so only the mean of many is a prediction. A state's shares are as the DFT code divides it among the atoms, and another division would give other shares.", "zero_of_the_shifts": "The blank only adds HfO₂ to HfO₂, which should shift nothing, yet its vacuum step lies 0.26 ± 0.05 V from that of the stack with no layer, for an unknown cause. So the zero of these shifts is unsure by about that much, and those from the blank were mostly more negative than the measured ones.", "threshold_shift_of_all_cells_V": {"mean": -0.599, "standard_error": 0.063, "cells": 122, "mean_from_the_stack_with_no_layer": -0.347}, "r2SCAN": {"vacuum_step_hafnia_less_silica_eV": -1.531, "slab_gap_eV": 1.525, "highest_filled_state_shares": {"O": 0.94, "Si": 0.04, "Hf": 0.0, "Ce": 0.01, "Sr": 0.01}, "lowest_empty_state_shares": {"O": 0.04, "Si": 0.0, "Hf": 0.0, "Ce": 0.96, "Sr": 0.0}, "threshold_shift_V": 0.764, "largest_force_left_eV_per_angstrom": 0.791, "dopants": {"Ce": {"effective_coordination_number": 5.41, "oxygen_bond_angstrom": 2.255, "share_of_its_oxygens_on_Si": 0.21, "share_of_its_oxygens_on_Hf": 0.75}, "Sr": {"effective_coordination_number": 4.77, "oxygen_bond_angstrom": 2.468, "share_of_its_oxygens_on_Si": 0.55, "share_of_its_oxygens_on_Hf": 0.27}}, "Si_O_Si_bridges": 43, "oxygens_on_one_Si": 10, "O_O_bonds": 0}, "structure_from_the_learned_potentials": {"cell_angstrom": [10.5, 10.5, 29.0], "elements": "O Si Si O O Si Si O O Si O O O O O O Si Si O O O O O Si O O O O O Si O O Si Si Si O O O O O Si O Si O O Si O Si O O O O O O Si Si Si O Si O Si O O O O O Si Si Si O O O O O Hf O O O O O Hf O Hf O Hf O O O O Hf O O O O O Hf O Hf Hf O Hf O O Hf Hf O O O O Hf O O Hf O O Hf Hf O Hf Hf O Hf Hf O O O Hf O O O O Hf O Hf O O Hf Hf O O O O O O O Ce O O O Sr O O O O O O Ce Ce O Sr Ce O Ce O O Ce", "tags": "1000100101101101111100110000111110100111001011001001100111001011001001112222122121212212112222211222212112121122122112121111112121122112221111111111111111111111111111", "positions_angstrom": [[0.269, 4.935, 9.205], [0.858, 0.258, 6.491], [0.683, 7.931, 6.143], [0.767, 7.976, 7.773], [5.244, 2.222, 12.183], [5.648, 7.048, 6.398], [1.409, 3.101, 6.556], [3.464, 9.912, 18.209], [6.904, 7.275, 5.345], [2.481, 0.868, 13.842], [10.156, 9.286, 12.344], [8.52, 2.298, 8.018], [4.189, 0.207, 10.641], [6.408, 10.326, 11.838], [2.857, 6.079, 7.863], [8.537, 2.452, 10.636], [2.677, 7.092, 11.97], [5.504, 1.1, 11.13], [10.167, 7.051, 10.801], [1.97, 9.335, 10.082], [10.346, 3.455, 6.298], [1.143, 9.414, 5.609], [2.212, 0.549, 12.268], [9.669, 8.6, 11.03], [4.306, 6.373, 5.742], [8.108, 4.556, 6.797], [7.948, 8.412, 7.43], [8.141, 2.042, 5.545], [8.057, 8.296, 11.178], [7.548, 2.525, 9.358], [10.0, 6.735, 14.659], [2.352, 6.825, 10.393], [5.276, 6.26, 11.372], [8.178, 8.204, 5.809], [6.632, 8.977, 10.959], [1.36, 10.481, 8.014], [1.685, 6.778, 5.615], [0.614, 2.899, 10.76], [6.376, 9.294, 9.419], [3.219, 8.636, 12.17], [8.206, 0.493, 6.099], [6.148, 6.028, 7.546], [9.68, 3.122, 11.586], [6.993, 0.261, 7.194], [1.523, 6.845, 13.038], [2.876, 9.978, 11.247], [1.627, 2.932, 8.143], [8.802, 3.104, 6.622], [9.961, 9.33, 9.603], [5.395, 8.51, 7.127], [6.852, 3.969, 9.048], [9.347, 4.769, 11.436], [4.781, 6.013, 9.833], [9.749, 0.4, 6.613], [2.838, 5.842, 6.269], [1.3, 3.701, 9.532], [9.652, 5.701, 10.096], [6.466, 5.465, 12.045], [6.639, 9.308, 7.862], [1.596, 1.596, 5.923], [1.095, 6.754, 14.62], [2.412, 4.269, 5.983], [5.606, 7.873, 11.553], [6.329, 1.526, 9.757], [9.667, 7.594, 5.62], [8.064, 9.692, 5.104], [3.204, 5.809, 9.437], [0.899, 9.18, 8.864], [7.376, 5.182, 8.114], [8.403, 5.993, 9.096], [2.591, 2.454, 14.18], [2.75, 4.325, 9.906], [4.623, 6.572, 22.085], [4.293, 8.322, 23.896], [3.144, 10.072, 23.47], [7.102, 4.822, 23.849], [3.486, 6.655, 18.057], [9.546, 8.325, 23.893], [7.144, 10.076, 21.89], [0.706, 1.177, 20.138], [0.481, 1.322, 22.363], [0.86, 3.053, 18.349], [5.737, 4.821, 22.371], [8.557, 4.785, 19.988], [3.147, 3.072, 23.467], [1.85, 4.828, 23.846], [3.745, 10.451, 14.435], [7.15, 6.566, 21.888], [4.304, 8.564, 16.326], [7.391, 3.071, 19.755], [4.62, 3.072, 22.076], [4.619, 10.075, 22.085], [9.872, 6.576, 22.08], [1.848, 1.322, 23.836], [9.545, 4.828, 23.896], [2.156, 6.59, 19.778], [5.999, 6.621, 18.293], [8.4, 6.572, 23.473], [5.736, 1.324, 22.374], [9.543, 1.318, 23.891], [8.399, 3.073, 23.478], [8.837, 10.134, 18.088], [1.895, 3.076, 21.883], [9.994, 1.322, 18.392], [2.222, 3.149, 19.822], [7.151, 3.073, 21.891], [8.537, 1.339, 19.915], [9.871, 3.076, 22.087], [6.025, 1.347, 20.188], [2.102, 10.061, 19.767], [9.865, 10.072, 22.075], [7.104, 8.322, 23.841], [4.801, 8.332, 18.594], [1.895, 10.069, 21.882], [1.9, 6.572, 21.883], [4.791, 4.862, 18.436], [7.423, 10.098, 19.735], [4.29, 1.327, 23.895], [3.622, 6.559, 15.967], [3.147, 6.571, 23.471], [8.743, 6.421, 18.094], [2.55, 9.856, 16.276], [10.018, 4.805, 18.495], [3.414, 3.299, 18.126], [6.026, 4.82, 20.207], [1.321, 0.183, 14.776], [0.486, 4.826, 22.368], [10.292, 1.737, 16.334], [1.852, 8.324, 23.84], [6.054, 9.99, 18.24], [0.773, 8.368, 20.154], [8.399, 10.072, 23.472], [7.101, 1.326, 23.85], [7.407, 6.526, 19.754], [6.02, 8.336, 20.255], [4.292, 4.818, 23.89], [0.485, 8.326, 22.365], [5.733, 8.324, 22.371], [8.765, 3.063, 18.112], [1.003, 10.044, 17.912], [10.315, 4.415, 16.408], [3.316, 8.287, 20.037], [7.356, 8.37, 14.109], [1.79, 7.948, 15.559], [0.827, 6.458, 18.249], [8.201, 6.426, 13.393], [4.568, 4.885, 16.344], [3.893, 6.014, 12.233], [7.532, 4.949, 14.542], [9.445, 0.264, 14.017], [3.338, 4.916, 19.979], [4.811, 6.938, 14.392], [6.064, 3.199, 18.189], [7.47, 1.785, 15.187], [8.498, 8.301, 19.876], [3.027, 1.309, 16.624], [8.651, 3.218, 15.664], [5.363, 8.888, 14.157], [3.238, 1.349, 19.905], [5.202, 3.952, 13.766], [9.956, 8.238, 18.224], [0.774, 4.817, 20.228], [1.74, 3.064, 16.17], [9.65, 2.633, 13.098], [2.016, 5.502, 15.201], [4.708, 1.383, 18.241]]}, "structure_after_r2SCAN": {"cell_angstrom": [10.5, 10.5, 29.0], "elements": "O Si Si O O Si Si O O Si O O O O O O Si Si O O O O O Si O O O O O Si O O Si Si Si O O O O O Si O Si O O Si O Si O O O O O O Si Si Si O Si O Si O O O O O Si Si Si O O O O O Hf O O O O O Hf O Hf O Hf O O O O Hf O O O O O Hf O Hf Hf O Hf O O Hf Hf O O O O Hf O O Hf O O Hf Hf O Hf Hf O Hf Hf O O O Hf O O O O Hf O Hf O O Hf Hf O O O O O O O Ce O O O Sr O O O O O O Ce Ce O Sr Ce O Ce O O Ce", "tags": "1000100101101101111100110000111110100111001011001001100111001011001001112222122121212212112222211222212112121122122112121111112121122112221111111111111111111111111111", "positions_angstrom": [[0.282, 4.941, 9.126], [0.858, 0.258, 6.491], [0.683, 7.931, 6.143], [0.767, 7.976, 7.773], [5.043, 2.158, 11.874], [5.648, 7.048, 6.398], [1.409, 3.101, 6.556], [3.533, 10.086, 17.62], [6.904, 7.275, 5.345], [2.793, 1.19, 13.331], [10.406, 9.238, 12.208], [8.52, 2.298, 8.018], [4.313, -0.023, 10.415], [6.472, 10.392, 11.786], [2.857, 6.079, 7.863], [8.455, 2.403, 10.64], [2.545, 7.202, 11.976], [5.491, 1.008, 10.928], [10.188, 7.071, 10.641], [2.052, 9.228, 9.958], [10.346, 3.455, 6.298], [1.143, 9.414, 5.609], [2.349, 0.751, 11.829], [9.726, 8.58, 10.988], [4.306, 6.373, 5.742], [8.108, 4.556, 6.797], [7.948, 8.412, 7.43], [8.141, 2.042, 5.545], [8.127, 8.342, 11.32], [7.528, 2.512, 9.314], [9.947, 7.029, 14.785], [2.351, 6.778, 10.434], [5.208, 6.386, 11.534], [8.178, 8.204, 5.809], [6.706, 8.986, 10.984], [1.36, 10.481, 8.014], [1.685, 6.778, 5.615], [0.559, 2.889, 10.692], [6.549, 9.274, 9.43], [3.055, 8.733, 12.159], [8.206, 0.493, 6.099], [6.148, 6.028, 7.546], [9.629, 3.172, 11.463], [6.993, 0.261, 7.194], [1.29, 6.834, 12.883], [2.934, 9.954, 11.072], [1.627, 2.932, 8.143], [8.802, 3.104, 6.622], [9.965, 9.388, 9.592], [5.395, 8.51, 7.127], [6.852, 3.969, 9.048], [9.316, 4.771, 11.288], [4.723, 5.98, 10.02], [9.749, 0.4, 6.613], [2.838, 5.842, 6.269], [1.292, 3.706, 9.502], [9.66, 5.716, 9.998], [6.366, 5.566, 12.227], [6.639, 9.308, 7.862], [1.596, 1.596, 5.923], [1.023, 6.904, 14.501], [2.412, 4.269, 5.983], [5.608, 7.954, 11.502], [6.33, 1.472, 9.601], [9.667, 7.594, 5.62], [8.064, 9.692, 5.104], [3.195, 5.789, 9.459], [0.899, 9.18, 8.864], [7.376, 5.182, 8.114], [8.393, 6.031, 9.044], [2.88, 2.777, 13.663], [2.732, 4.308, 9.918], [4.667, 6.698, 21.393], [4.337, 8.448, 23.204], [3.188, 10.198, 22.778], [7.146, 4.948, 23.158], [3.571, 6.805, 17.284], [9.59, 8.451, 23.201], [7.188, 10.201, 21.199], [0.753, 1.282, 19.509], [0.525, 1.448, 21.672], [0.893, 3.138, 17.714], [5.781, 4.947, 21.68], [8.612, 4.903, 19.324], [3.191, 3.198, 22.776], [1.894, 4.953, 23.154], [4.009, 10.762, 13.982], [7.194, 6.692, 21.197], [4.335, 8.79, 15.729], [7.426, 3.195, 19.084], [4.664, 3.198, 21.385], [4.663, 10.201, 21.394], [9.916, 6.702, 21.388], [1.892, 1.448, 23.144], [9.589, 4.953, 23.205], [2.191, 6.739, 19.085], [6.076, 6.79, 17.609], [8.444, 6.698, 22.781], [5.779, 1.45, 21.683], [9.587, 1.444, 23.2], [8.443, 3.199, 22.786], [8.867, 10.246, 17.418], [1.939, 3.202, 21.192], [10.04, 1.402, 17.819], [2.292, 3.353, 19.145], [7.195, 3.199, 21.2], [8.568, 1.428, 19.291], [9.915, 3.202, 21.396], [6.061, 1.46, 19.474], [2.134, 10.2, 19.113], [9.909, 10.198, 21.383], [7.148, 8.448, 23.15], [4.831, 8.467, 17.921], [1.939, 10.195, 21.191], [1.943, 6.698, 21.192], [4.861, 5.04, 17.746], [7.466, 10.188, 19.02], [4.334, 1.453, 23.204], [3.887, 6.774, 15.21], [3.191, 6.697, 22.779], [8.766, 6.512, 17.408], [2.609, 10.058, 15.714], [10.048, 4.916, 17.817], [3.448, 3.556, 17.425], [6.076, 4.95, 19.501], [1.563, 0.601, 14.257], [0.53, 4.952, 21.677], [10.188, 1.728, 15.751], [1.896, 8.45, 23.148], [6.133, 10.096, 17.421], [0.818, 8.496, 19.428], [8.442, 10.198, 22.78], [7.145, 1.452, 23.159], [7.479, 6.652, 19.07], [6.074, 8.515, 19.556], [4.336, 4.944, 23.199], [0.529, 8.452, 21.673], [5.777, 8.449, 21.68], [8.801, 3.144, 17.507], [1.04, 10.234, 17.281], [10.344, 4.42, 15.763], [3.369, 8.393, 19.361], [7.829, 9.07, 14.171], [1.791, 8.221, 15.14], [0.852, 6.554, 17.561], [7.797, 6.761, 13.807], [4.775, 5.127, 15.622], [3.855, 6.35, 12.554], [7.575, 4.863, 14.52], [9.778, 0.355, 13.641], [3.415, 5.113, 19.31], [5.805, 7.448, 14.323], [6.119, 3.354, 17.485], [7.025, 1.647, 14.746], [8.562, 8.413, 19.15], [3.097, 1.528, 16.103], [8.534, 3.068, 15.167], [5.987, 9.794, 14.41], [3.273, 1.547, 19.237], [5.332, 3.662, 13.575], [10.007, 8.337, 17.443], [0.835, 4.947, 19.532], [1.714, 3.251, 15.54], [9.603, 2.719, 12.994], [2.089, 5.718, 14.989], [4.734, 1.565, 17.613]]}, "run_times": ["melt and quench of 2 cells with the learned potential PET-MAD, 64 runs (166 atoms): 2,033 to 5,588 s each on 4 vCPUs (AMD EPYC, Intel Xeon).", "r²SCAN relaxation, 128 runs (166 atoms): 487 to 14,001 s each on 16 vCPUs (AMD EPYC, Intel Xeon).", "HSE06 single point, 4 runs (166 atoms): 531 to 1,068 s each on 16 vCPUs (AMD EPYC, Intel Xeon)."]}